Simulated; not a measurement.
{"formula": "CsNiThSe3", "space_group": "P-1", "property": "relaxed structure and formation energy", "method": {"name": "r²SCAN+rVV10", "program": "our DFT code", "known_error": "On compounds with a large volume per atom in our tests, it missed measured formation enthalpies by 0.06 eV per atom and volumes by 1.7% on average. Its competing phases and elements may have used any of our builds. Put on one zero, their energies agreed within 0.13 meV per atom in nine of ten, but about one magnetic run in fifty ended in another state."}, "notes": ["A learned potential took the relaxation's first steps, and DFT finished it. No distortion of lower symmetry was looked for, except any that an order of spins or orbitals brings, so the crystal may be unstable against one.", "The values with spin–orbit coupling rest on a further run, with no atom moved and the spins started along c. All the others leave it out. In our tests on ThN and ThTe, the coupling raised the formation energy by 0.01 eV per atom in our DFT code, but by 0.06 and 0.03 in VASP.", "The hull is built from a list of measured and predicted phases of these elements, in the same method. Most of those were relaxed by a learned potential and then loosely by DFT, which in a few left the potential's cell as it was.", "In our tests the cohesive energies of 22 transition metals missed by 0.4 eV per atom on average, and a compound carries its elements' errors in proportion.", "In our tests the cohesive energies of Th to Cm missed by up to 1 eV per atom.", "A label such as Se1 counts that element's sites, in the structure's order.", "Our list of phases has no other structure of this formula, so none was compared.", "Thorium has no stable isotope, so this crystal is radioactive.", "Its gap is called direct or indirect in the zone of the magnetic cell, which is twice as large as the crystal's primitive cell and folds its bands.", "r²SCAN's large moments can open a gap in a chalcogenide or pnictide of Fe, Co or Ni that is really a metal, as FeSe is, though a real gap may also be over twice as wide.", "r²SCAN+rVV10 can choose the wrong magnetic order, or give one to a crystal that really has none."], "values": {"formation_energy_eV_per_atom": -1.452, "energy_above_hull_meV_per_atom": 48, "cohesive_energy_eV_per_atom": 4.81, "band_gap_eV": 0.76, "gap_is_direct": false, "least_direct_gap_eV": 0.79, "density_g_per_cm3": 5.85, "volume_Å3_per_atom": 31.25, "magnetic_order": "antiferromagnetic", "kind_of_order_is_decided_in_this_method": true, "net_moment_μB_per_formula_unit": 0.0, "formation_energy_with_spin_orbit_eV_per_atom": -1.452, "band_gap_with_spin_orbit_eV": 0.75, "dimensions_of_bonding": 3, "is_polar": false, "nearest_neighbours_Å": {"Ni–Ni": 2.4, "Ni–Se": 2.41, "Th–Se": 2.82, "Cs–Se": 3.5}, "neighbours": {"Cs": "7 Se at 3.50 to 3.73 Å", "Ni": "1 Ni at 2.40 Å, 4 Se at 2.41 to 2.58 Å and 1 Th at 3.26 Å [NiSe₄ tetrahedron, angles 101 to 121°; 1 more Ni at 3.14 Å]", "Th": "6 Se at 2.82 to 3.00 Å and 1 Ni at 3.26 Å [ThSe₆ octahedron, angles 83 to 95°]", "Se1": "1 Ni at 2.50 Å, 2 Th at 2.87 and 2.88 Å and 3 Cs (1 at 3.58, 1 at 3.70 and 1 at 3.73 Å)", "Se2": "3 Th (1 at 2.95, 1 at 2.96 and 1 at 3.00 Å) and 2 Cs at 3.64 Å", "Se3": "3 Ni (1 at 2.41, 1 at 2.44 and 1 at 2.58 Å), 1 Th at 2.82 Å and 2 Cs at 3.50 and 3.60 Å"}, "lowest_mixture_of_other_formulas": [{"formula": "Cs2Th2Se5", "space_group": "Cmce", "share_of_atoms": 0.75, "formation_energy_eV_per_atom": -1.918, "structure_is_from": "Alexandria"}, {"formula": "Ni3Se2", "space_group": "R32", "share_of_atoms": 0.208, "formation_energy_eV_per_atom": -0.295, "structure_is_from": "the Materials Project"}, {"formula": "Ni", "share_of_atoms": 0.042}], "energy_above_that_mixture_meV_per_atom": 48}, "structure": {"cell": {"a": 4.176, "b": 9.775, "c": 9.903, "alpha": 68.09, "beta": 89.89, "gamma": 89.2}, "sites": [["Cs", "2i", 0.239, 0.2867, 0.2476], ["Ni", "2i", 0.1935, 0.4234, 0.5854], ["Th", "2i", 0.2549, 0.811, 0.1676], ["Se", "2i", 0.2406, 0.3841, 0.8493], ["Se", "2i", 0.2514, 0.9712, 0.8439], ["Se", "2i", 0.2826, 0.6854, 0.4741]], "relaxed_in": "r²SCAN+rVV10", "before_relaxation": {"source": "a calculated one from the Alexandria database", "space_group": "P2_1/m", "cell": {"a": 9.914, "b": 4.19, "c": 10.099, "beta": 112.66}, "sites": [["Cs", "2e", 0.2112, 0.25, 0.246], ["Ni", "2e", 0.0832, 0.25, 0.5864], ["Th", "2e", 0.6888, 0.25, 0.1681], ["Se", "2e", 0.1186, 0.25, 0.8472], ["Se", "2e", 0.5288, 0.25, 0.8466], ["Se", "2e", 0.8213, 0.25, 0.4748]]}}, "notes_on_the_results": {"notes": ["The crystal's relaxation began in space group P2_1/m with 12 atoms in the primitive cell, and didn't keep that symmetry.", "Through its 4 Se, Ni shares edges with 2 Ni and 2 Th, and corners with 2 Ni (Ni–Se–Ni 112°) and 1 Th. Through its 6 Se, Th shares edges with 2 Ni and 4 Th, and a corner with 1 Ni. That count leaves out Cs.", "The formation energy is relative to bcc Cs, ferromagnetic fcc Ni, fcc Th and trigonal Se."]}, "run_times": {"relaxation_and_ground_state": ["The learned potential PET-OMat, first guess at the structure, which DFT may not use (12 atoms): 10 s on 4 vCPUs (AMD EPYC).", "Our DFT code, r²SCAN+rVV10 single point (12 atoms, 32 k-points, spin-polarised): 47 s on 4 vCPUs (Intel Xeon).", "Our DFT code, r²SCAN+rVV10 single point, 21 runs: from 13 s (12 atoms, 120 k-points, light settings) to 1.9 min (48 atoms, 32 k-points, spin-polarised, light settings) on 16 vCPUs (Intel Xeon), summing to 17 min.", "Our DFT code, r²SCAN+rVV10 relaxation, 3 runs (spin-polarised): from 73 s (24 atoms, 30 k-points, 7 steps) to 1.7 min (24 atoms, 36 k-points, 6 steps) on 16 vCPUs (Intel Xeon), summing to 4.5 min.", "Our DFT code, r²SCAN+rVV10 single point with band energies, 3 runs (24 atoms, spin-polarised): from 50 s (3×3×3 k-mesh, bands at 16 k-points) to 5.5 min (60 k-points, bands at 140 k-points) on 16 vCPUs (Intel Xeon), summing to 8.4 min.", "Our DFT code, r²SCAN+rVV10+SOC single point with band energies (24 atoms, 3×3×3 k-mesh, bands at 16 k-points): 4.1 min on 16 vCPUs (Intel Xeon).", "Together these used 9.1 vCPU-hours."]}}